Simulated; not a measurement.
{"material": "amorphous Hf₅₈La₂₈Si₈Ba₆ oxynitride with 14% N", "nominal_atomic_percent": {"Ba": 2.24, "Hf": 21.62, "La": 10.44, "N": 8.78, "O": 53.94, "Si": 2.98}, "how_its_cells_were_made": "The learned potential PET-MAD-S 1.6 cooled 6 melts of about 101 atoms (starting temperature 4400 to 4500 K) at 97 to 99 K/ps, with its pressure corrected to DFT's, to 45% of their starting temperature, and then to 300 K in a few ps. VASP, in r²SCAN+rVV10 without spin, then relaxed each glass's atoms and volume at 0 K. Springs kept the hot anions from pairing. So fast a quench leaves more disorder than a real glass has, and the composition may really crystallise or unmix.", "cell": "Number 3 of 6. One cell's values scatter about the glass's.", "atoms_in_the_cell": {"Ba": 3, "Hf": 21, "La": 10, "N": 8, "O": 54, "Si": 3}, "structure": {"method": "A learned potential's quench, last relaxed in r²SCAN+rVV10 by our DFT code.", "cubic_cell_side_angstrom": 11.406, "positions_angstrom": {"Ba": [[10.11, 5.97, 9.92], [2.53, 1.71, 5.18], [5.51, 10.11, 5.32]], "Hf": [[7.13, 6.88, 7.82], [4.03, 6.96, 7.33], [9.18, 5.48, 3.73], [3.84, 7.94, 2.32], [0.79, 6.45, 1.62], [6.36, 1.44, 7.42], [6.5, 6.06, 1.51], [10.97, 3.25, 7.06], [9.7, 9.37, 8.48], [4.65, 8.92, 10.73], [5.8, 6.3, 4.66], [8.13, 4.11, 6.13], [3.08, 10.69, 7.95], [3.96, 11.14, 2.17], [7.36, 9.08, 2.7], [1.13, 8.38, 7.12], [10.3, 8.99, 1.83], [0.14, 0.22, 7.59], [9.22, 1.77, 9.48], [1.39, 9.68, 4.1], [0.15, 0.46, 1.98]], "La": [[4.95, 2.92, 2.08], [9.49, 8.27, 5.43], [9.15, 3.05, 1.38], [7.03, 0.33, 0.27], [6.82, 4.12, 9.55], [1.42, 9.09, 10.9], [1.74, 2.34, 9.88], [3.72, 5.6, 10.66], [9.3, 0.51, 4.83], [1.61, 5.6, 4.77]], "N": [[7.81, 6.11, 5.25], [5.81, 7.63, 3.15], [7.31, 6.87, 9.86], [3.41, 9.41, 0.91], [11.23, 1.96, 8.79], [7.09, 1.62, 9.32], [0.96, 9.89, 8.6], [1.97, 6.46, 7.38]], "O": [[10.9, 10.34, 3.46], [10.34, 10.2, 6.47], [8.95, 3.68, 10.34], [8.65, 10.18, 1.63], [7.38, 0.52, 6.09], [1.65, 10.58, 5.94], [3.27, 8.86, 7.04], [10.21, 1.54, 2.87], [8.55, 3.62, 4.16], [2.91, 3.68, 0.57], [9.67, 11.32, 8.64], [6.59, 9.47, 10.62], [4.89, 7.22, 0.63], [11.15, 5.81, 3.33], [0.42, 4.47, 1.06], [0.35, 4.54, 8.59], [1.85, 6.79, 11.31], [4.67, 0.32, 7.19], [10.74, 7.74, 7.8], [4.52, 0.95, 0.77], [9.03, 2.69, 7.3], [0.9, 8.42, 2.43], [11.28, 1.55, 5.99], [8.15, 8.63, 7.5], [2.61, 6.4, 2.66], [5.76, 4.66, 0.28], [5.39, 5.77, 8.24], [5.78, 4.97, 3.1], [3.38, 9.36, 3.72], [5.86, 10.35, 2.28], [4.42, 1.1, 3.57], [1.62, 3.89, 6.51], [7.06, 2.22, 1.53], [3.95, 5.98, 5.45], [8.36, 5.33, 1.9], [9.18, 7.79, 3.14], [2.1, 1.01, 7.96], [1.03, 1.97, 0.92], [10.77, 7.47, 0.61], [2.0, 3.44, 3.09], [5.74, 7.67, 6.4], [1.88, 0.02, 2.93], [11.33, 10.41, 0.67], [6.36, 3.32, 6.8], [9.14, 8.84, 10.33], [9.27, 1.16, 11.37], [10.26, 4.7, 5.81], [8.24, 5.25, 7.87], [7.6, 7.81, 0.95], [2.89, 4.23, 8.86], [0.7, 8.03, 5.18], [7.96, 9.79, 4.46], [3.89, 7.66, 9.42], [3.65, 10.4, 9.78]], "Si": [[1.77, 4.87, 7.86], [1.6, 3.42, 1.52], [7.68, 8.21, 10.76]]}}, "density": {"method": "The volume that VASP's r²SCAN+rVV10 gave after the learned potential's quench.", "known_error": "It was 4% from the measured density (root mean square) in 45 oxide glasses and dense films.", "g_per_cm3": 7.4}, "thermal_conductivity": {"method": "Calculated by the harmonic theory of Allen and Feldman, in r²SCAN+rVV10 without spin, by our plane-wave PAW DFT code. That relaxed the cell's atoms again at its volume, to 0.003 eV/Å, and found its force constants by perturbation theory, at 500 eV and Γ. They were interpolated to 4×4×4 wavevectors, with the long-ranged forces of the Born charges. A mode's diffusivity sums its couplings to the others by the heat flux, and we gave that sum's delta function a Gaussian's standard deviation of 1 meV, which is four spacings of the lower half of the modes. The modes have Bose–Einstein statistics, and the structure is frozen at every temperature. Anharmonicity, the long free paths of sound waves, any electrons' heat and a film's interfaces are left out.", "known_error": "It usually reads low, and it failed its check on films. For about 55 bulk oxide glasses at room temperature, it gave a median 0.8 of the measured value, and 0.65 to 1.1 for eight in ten. About a quarter of those were measured as diffusivities, which we multiplied by our own heat capacities. For 19 oxide and nitride films the median was 0.8 too, but that range was 0.5 to 1.6, and it predicted the changes between one laboratory's films no better than assuming none. In–Zn and In–Ga–Zn oxides read 0.45 to 0.75, and no oxide of Hf or Zr could be checked. Other temperatures are nearly unchecked, and the cold values can be much lower still, as Si₃N₄'s was at 100 K.", "cautions": ["Some of these results are doubtful; see the notes after them."], "at_300_k_w_per_m_k": 0.617, "along_x_y_and_z_at_300_k_w_per_m_k": [0.638, 0.614, 0.599], "by_temperature_w_per_m_k": {"100 K": 0.348, "150 K": 0.45, "200 K": 0.526, "250 K": 0.579, "300 K": 0.617, "400 K": 0.664, "500 K": 0.689, "600 K": 0.705}, "notes_on_the_results": {"cautions": ["In this cell, some interpolated modes away from Γ are imaginary, and are left out."]}}, "dielectric_response": {"method": "Perturbation theory in r²SCAN+rVV10 by our DFT code, on a shifted 2×2×2 mesh, with the ions' part from the harmonic modes at Γ. One soft mode can dominate that part in a cell.", "known_error": "These weren't themselves checked against measurements. In 356 oxide cells both constants were a median 2% above those of a method in VASP, whose static constant erred by about 25% against measured oxides. That one was 1.6 to 1.8 times too high for five of nine films with much La or Zr, and only 0.4 to 0.6 of the four highest measured constants, those of Nb₂O₅, SrTa₂O₆, LaLuO₃ and a bismuth borate.", "electronic_dielectric_constant": 4.16, "static_dielectric_constant": 19.6, "mean_born_charges_e": {"Ba": 2.8, "Hf": 4.57, "La": 4.12, "N": -3.0, "O": -2.44, "Si": 3.29}}, "run_times": ["r²SCAN+rVV10 relaxation, perturbation theory with a field and Allen–Feldman sums in our DFT code (99 atoms): 778 s on 16 vCPUs (AMD EPYC)."]}